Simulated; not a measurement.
{"formula": "CsLiS", "space_group": "P4/nmm", "property": "spin–orbit splittings at the band edges", "method": {"name": "r²SCAN with spin–orbit coupling", "program": "dft", "known_error": "In our tests on 11 semiconductors with no atom heavier than tellurium, r²SCAN's split-off energies were typically 5% under the measured ones (in Carrier and Wei, arXiv:cond-mat/0403409), while its gaps are usually too narrow, and its spin splittings have had only one test against measurement (Sakano et al., arXiv:1205.3005)."}, "notes": ["The bands, and so the gap, were made self-consistent with spin–orbit coupling, with no atom moved.", "The crystal has an inversion, which with time reversal keeps every level twofold, so no band's spins are split.", "The remaining notes are on the crystal's structure and ground state.", "The gap in r²SCAN+rVV10 is typically 20 to 30% too narrow, by our tests."], "structure": {"origin_choice": 2, "cell": {"a": 4.44, "c": 7.721}, "sites": [["Cs", "2c", 0.25, 0.25, 0.3438], ["Li", "2a", 0.75, 0.25, 0], ["S", "2c", 0.25, 0.25, 0.8389]], "relaxed_in": "r²SCAN+rVV10", "starting_structure": "a calculated one from the Alexandria database"}, "values": {"r²SCAN_gap_without_the_coupling_eV": 2.85, "r²SCAN_gap_with_the_coupling_eV": 2.81, "valence_top_at": "Z", "conduction_bottom_at": "Z", "valence_spin_splitting_meV": 0, "valence_spin_splitting_coefficient_α_eV_Å": 0, "conduction_spin_splitting_meV": 0, "conduction_spin_splitting_coefficient_α_eV_Å": 0}, "ground_state": {"method": "r²SCAN+rVV10", "program": "dft", "energy_above_hull_meV_per_atom": 0, "magnetic_order": "none"}, "notes_on_the_results": {"notes": ["Without the coupling, neither edge is a threefold level that lies clear of the other bands, so no split-off energy is given."]}, "run_times": {"this_property": ["r²SCAN single point, 2 runs (6 atoms): 4 s (75 k-points) and 6 s (294 k-points) on 4 vCPUs (Intel Xeon).", "r²SCAN single point with band energies, 3 runs (6 atoms, 75 k-points): from 3 s (bands at 5 k-points) to 8 s (bands at 64 k-points) on 4 vCPUs (Intel Xeon), summing to 15 s.", "r²SCAN+SOC single point with band energies (6 atoms, 75 k-points, with a search for the band edges over many further k-points): 3 s on 16 vCPUs (AMD EPYC).", "Together these used 2.5 vCPU-minutes."]}}